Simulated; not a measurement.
{"formula": "CeRhAs", "space_group": "Cmcm", "property": "relaxed structure and ground state", "method": {"name": "PBE0", "program": "dft", "in_general": "The crystal is relaxed with density functional theory in a plane-wave PAW code, using PBE0, a hybrid functional with a quarter of exact exchange, with spin. DFT starts from a learned potential's guess (PET-MAD or PET-OMat) where that lies near the starting structure, and from the starting structure too where the guess goes far. A few collinear magnetic orders are tried wherever a moment survives, and the relaxation keeps the starting symmetry unless such an order lowers it. All this is at 0 K, for perfectly ordered crystals, without zero-point energy, spin–orbit coupling, a Hubbard U or long-range dispersion forces. Here r²SCAN relaxes each crystal first and searches its magnetic orders. PBE0 then relaxes it again on a coarser k-mesh, and its energy is corrected to the usual mesh by the change that r²SCAN shows between the two. In HSE06, where we tested it, that leaves an error of about 2 meV per atom in an insulator, and up to 20 in a metal. Where both functionals give a crystal no moments and a gap of over 0.15 eV, and r²SCAN shows that the coarser mesh displaces its structure, that is corrected in the same way.", "caveats": ["Elemental Ce has several states of the f electrons in PBE0, and we haven't checked that the lowest is found. So a formation energy is less sure than usual."]}, "notes": ["Ce's 4f electrons are in the valence. Functionals often place such levels poorly, and we haven't tested PBE0 on them.", "PBE0 began from r²SCAN's result, and ran on a coarser k-mesh. Its energy is corrected to the usual mesh by the change that r²SCAN shows between the two, which in a metal leaves it uncertain by 5 to 20 meV per atom.", "Elemental Ce has several states of the f electrons in PBE0, and we haven't checked that the lowest is found. So a formation energy is less sure than usual."], "values": {"volume_Å3_per_atom": 21.31, "density_g_per_cm3": 8.26, "formation_energy_eV_per_atom": -1.364, "band_gap_eV": 0.0, "magnetic_order": "ferrimagnetic", "net_spin_moment_μB_per_formula_unit": 0.11, "largest_atomic_spin_moment_μB": 0.99}, "structure": {"cell": {"a": 4.173, "b": 7.437, "c": 8.242}, "sites": [["Ce", "4a", 0, 0, 0], ["Rh", "4c", 0, 0.34, 0.25], ["As", "4c", 0, 0.668, 0.25]], "relaxed_in": "PBE0", "starting_structure": "a measured one from the Crystallography Open Database", "before_relaxation": {"space_group": "Pnma", "cell": {"a": 7.535, "b": 4.308, "c": 7.365}, "sites": [["Ce", "4c", 0.0018, 0.25, 0.2278], ["Rh", "4c", 0.2212, 0.25, 0.5758], ["As", "4c", 0.2639, 0.25, 0.9125]]}}, "measured": ["The calculation began from the structure of COD 1521878 (Journal of Alloys and Compounds 313, 5, 2000)."], "notes_on_the_results": {"notes": ["Relaxed CeRhAs: space group Cmcm, 6 atoms in the primitive cell, 21.31 Å³ per atom, 8.26 g/cm³", "The crystal began in space group Pnma with 12 atoms in the primitive cell, and ended within 0.03 Å of this higher symmetry.", "Neighbours: Ce has 6 Rh (4 at 3.16 and 2 at 3.26 Å) and 6 As (4 at 3.19 and 2 at 3.22 Å) [CeAs₆ octahedron, angles 82 to 98°]. Rh has 3 As (1 at 2.44 and 2 at 2.45 Å) and 6 Ce (4 at 3.16 and 2 at 3.26 Å) [RhAs₃ trigonal plane]. As has 3 Rh (1 at 2.44 and 2 at 2.45 Å) and 6 Ce (4 at 3.19 and 2 at 3.22 Å).", "DFT ends in this structure both from the starting structure and from a learned potential's guess. Those two relaxations were in r²SCAN, from whose result PBE0 went on.", "Formation energy: −1.364 eV per atom, from double hcp Ce (space group P6_3/mmc, ferromagnetic in the lowest state that our search found in PBE0; PBE0 puts this form 16 meV per atom lower than fcc Ce), fcc Rh (space group Fm-3m) and grey As (space group R-3m).", "Magnetism: ferrimagnetic, with a net moment of 0.11 μB per formula unit (μ₀M = 0.021 T). Spins are opposed in all of the Ce–Ce pairs at 4.12 Å and in all at 4.17 Å. The moments within atomic spheres, whose radii are about 0.4 of each atom's shortest bond and so grow with it, are Ce ±0.99, Rh 0.09 μB. This order is the lowest that a search in r²SCAN found from 15 collinear starts. In r²SCAN itself, the best order with opposed spins lies 3.7 meV per Ce below parallel spins.", "This order strains the crystal by up to 1.1% and shifts atoms by up to 0.05 Å, which is averaged out in the structure above.", "r²SCAN had relaxed the crystal to 20.26 Å³ per atom.", "Band gap (PBE0): none, so it is a metal. The run keeps the crystal's symmetry, so it would miss a gap that needs orbitals or charges to order."]}, "run_times": {"this_calculation": ["r²SCAN single point, 12 runs (12 atoms): from 40 s (144 k-points, light settings) to 4.7 min (144 k-points, spin-polarised, light settings) on 4 vCPUs (AMD EPYC), summing to 26 min.", "r²SCAN single point, 16 runs: from 37 s (12 atoms, 400 k-points) to 9.7 min (24 atoms, 180 k-points, spin-polarised) on 16 vCPUs (AMD EPYC), summing to 44 min.", "r²SCAN relaxation, 5 runs (spin-polarised): from 3.0 min (12 atoms, 60 k-points, 11 steps) to 19 min (24 atoms, 192 k-points, 9 steps) on 16 vCPUs (AMD EPYC), summing to 40 min.", "PBE0 single point, 2 runs (24 atoms, 3×3×3 k-mesh, spin-polarised): 69 to 94 min each on 32 vCPUs.", "PBE0 single point (12 atoms, 54 k-points): 3.0 min on 16 vCPUs (AMD EPYC).", "PBEsol+U single point, with its SCF unconverged (24 atoms, 6 k-points, spin-polarised): 2.7 min on 4 vCPUs (AMD EPYC).", "PBEsol+U single point, 2 runs (24 atoms, 6 k-points, spin-polarised): 2.6 to 9.3 min each on 4 vCPUs (AMD EPYC).", "PBEsol+U search for the lowest filling of the orbitals (24 atoms, 6 k-points, spin-polarised, light settings): 3.3 min on 4 vCPUs (AMD EPYC).", "PBE0 relaxation, 2 runs (24 atoms, spin-polarised): 4.5 h (20 k-points, 10 steps) and 5.4 h (3×3×3 k-mesh, 11 steps) on 32 vCPUs (AMD EPYC).", "Together these used 430 vCPU-hours."]}}